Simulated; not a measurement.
{"formula": "Gd2MgSe4", "space_group": "Fd-3m", "property": "electric field gradients and quadrupole couplings", "method": {"name": "r²SCAN+rVV10", "program": "dft", "known_error": "In our tests on 74 crystals, none a known magnet or with a U, 83 quadrupole couplings lay typically 10% from the measured ones, but small ones can be far off, and in four salts with nearly degenerate d orbitals Fe's Mössbauer splittings were mostly 1.6 to 3 times too large."}, "notes": ["The gradients are for atoms at rest. Vzz is the tensor's principal value of largest size. A coupling is the size of eQVzz/h, for the isotope's tabulated quadrupole moment Q (Stone, IAEA, INDC(NDS)-0833, 2021).", "Spin–orbit coupling is left out, which can move the gradients at and beside Gd. In our tests it moved some heavy elements' by next to nothing, and Bi's in Bi₂Se₃ by over half.", "The gradient at Gd is less sure than the known error says: in our tests on three metals, Gd's was 0.4 to 1.6 times the measured one.", "The gradients are those of the magnetic state, whose order, uneven filling of the orbitals or slight distortion can give a site a gradient or an asymmetry that the structure's symmetry forbids. Where it makes a site's atoms differ, the largest is given. An NQR line leaves out the hyperfine field of that order, which would split it.", "The remaining notes are on the crystal's structure and ground state.", "The gap in r²SCAN+rVV10 is typically 20 to 30% too narrow, by our tests.", "r²SCAN+rVV10 can choose the wrong magnetic order, or give one to a crystal that really has none."], "caution": "The crystal's structure or ground state is in some doubt; see the notes after the results.", "structure": {"origin_choice": 2, "cell": {"a": 11.672}, "sites": [["Gd", "16c", 0, 0, 0], ["Mg", "8b", 0.375, 0.375, 0.375], ["Se", "32e", 0.2465, 0.2465, 0.2465]], "relaxed_in": "r²SCAN+rVV10", "starting_structure": "a guess, made by putting other elements into another crystal's structure, and relaxing or resizing it with learned potentials"}, "values": {"sites": {"Gd": {"Vzz_1e21_V_per_m2": 1.98, "asymmetry": 0.01, "Vzz_axis": "along ⟨111⟩", "isotope": "155Gd", "quadrupole_coupling_size_MHz": 60.9, "highest_NQR_line_MHz": 30.5}, "Mg": {"Vzz_1e21_V_per_m2": 0.0}, "Se": {"Vzz_1e21_V_per_m2": 6.98, "asymmetry": 0.0}}}, "ground_state": {"method": "r²SCAN+rVV10", "program": "dft", "energy_above_hull_meV_per_atom": 41, "magnetic_order": "antiferromagnetic", "kind_of_order_is_decided_in_this_method": false}, "notes_on_the_results": {"notes": ["Among the atoms of Gd, Vzz lies along 4 different directions.", "The remaining notes are on the crystal's structure and ground state.", "Learned potentials relaxed some other structures of this formula and put them higher, and DFT didn't calculate them, so one may still be lower.", "The magnetic order is undecided, since the lowest states are too close to rank with confidence.", "The gap depends on the order: in r²SCAN+rVV10 and on the same k-points, another state, with a net moment of 7.0 μB per formula unit, has a gap that is 0.17 eV narrower."]}, "run_times": {"this_property": ["r²SCAN+rVV10 single point with electric field gradients (14 atoms, 5×5×5 k-mesh, spin-polarised): 73 s on 16 vCPUs (Intel Xeon)."]}}